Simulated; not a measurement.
{"formula": "Ca2Al2Hf2O9", "space_group": "Pbcn", "property": "point defect", "of": {"defect": "Li on Ca's site"}, "method": {"name": "HSE06 supercell at one k-point, with the atoms held where r²SCAN left them after a search in PBEsol, and corrected for its size", "program": "VASP 6.6.1, with our DFT code for the band gap and the permittivities, and pydefect 0.10.1 for the correction", "known_error": "Only two deep acceptors' levels were checked, which were 0.06 and 0.13 eV deeper than measured; it binds localised holes less deeply than our study in r²SCAN, by up to 2 eV in the widest gaps."}, "notes": ["Charges from +3 to −1 were calculated, in a supercell of 120 atoms whose images lie 10.6 Å apart. There, at one mean-value k-point, away from Γ, VASP relaxed 14 defect structures with PBEsol, and then, with r²SCAN, the best at each charge that the defect held. A relaxation stops, often at its first step in the second functional, once it is predicted to gain under 4 meV more in the first or 8 meV in the second, and that gain is counted. One that runs out of steps may have up to 50 meV left. The size correction (after Kumagai and Oba) uses a static permittivity of 10.1 to 13.8 by axis.", "Only the nearest neighbours are listed, so longer bonds may be left out.", "The remaining notes are on the crystal's structure and ground state.", "The gap in r²SCAN is typically 20 to 30% too narrow, by our tests."], "caution": "Some of these results are doubtful; see the notes after them.", "structure": {"cell": {"a": 9.074, "b": 5.53, "c": 14.904}, "sites": [["Ca", "8d", 0.0643, 0.1392, 0.1442], ["Al", "8d", 0.1586, 0.3073, 0.528], ["Hf", "8d", 0.1537, 0.3587, 0.8326], ["O", "4c", 0, 0.4816, 0.25], ["O", "8d", 0.0125, 0.2318, 0.9266], ["O", "8d", 0.1636, 0.3108, 0.4095], ["O", "8d", 0.1645, 0.0309, 0.7724], ["O", "8d", 0.2279, 0.4227, 0.0723]], "relaxed_in": "r²SCAN", "starting_structure": "a guess, made by putting other elements into another crystal's structure, and relaxing or resizing it with learned potentials"}, "values": {"host_band_gap_eV": 6.84, "stable_charges": [0, -1], "further_charges_may_be_stable": true, "transition_levels": [{"charges": "0/-1", "above_valence_band_eV": 0.93, "below_conduction_band_eV": 5.91}]}, "ground_state": {"method": "r²SCAN", "program": "our DFT code", "energy_above_hull_meV_per_atom": 0, "magnetic_order": "none"}, "notes_on_the_results": {"notes": ["VASP then ran HSE06 on two of the defect's structures and on the perfect cell, with the atoms held. Those are the states that were stable in r²SCAN or might become so, and the hybrid hasn't tested any other charge. The valence-band top is the perfect cell's highest level, moved by r²SCAN's step from its k-point to the true top, and the gap of 6.8 eV is HSE06's by our DFT code. These values leave out spin–orbit coupling, which hardly changes the ground state's gap.", "As the Fermi level rises through the gap, the defect's charge goes from 0 to −1. (0/−1) lies 0.93 eV above the valence-band top and 5.91 eV below the conduction-band bottom. No positive state was found to be stable in the gap (but no starting structure put a second hole into the first one's distortion).", "Counting from the valence-band top, the study from r²SCAN's energies, in the same gap, has (0/−1) at 1.54 eV. That study's energy at a charge of 0 isn't plain r²SCAN's, whose self-interaction tends to spread a carrier. The trapped hole's energy is taken from its orbital, as calculated in the same structure without that carrier.", "At a charge of −1, it has 4 O at 2.02 to 2.41 Å, where Ca had 7 O at 2.32 to 2.60 Å (of which 3 O are now 2.98 to 3.06 Å away), and lies 0.5 Å off the site. At a charge of 0, with one unpaired electron and 76% of the atoms' spin on one O, it has 4 O at 2.03 to 2.44 Å, where Ca had 7 O at 2.32 to 2.60 Å (of which 3 O are now 3.03 to 3.26 Å away), and lies 0.7 Å off the site.", "With self-interaction taken out, the study in r²SCAN traps a hole 1.54 eV from the valence-band top, at a charge of 0. Methods can differ by half an eV or more on such a carrier, even on one structure.", "HSE06 often makes so wide a gap too narrow, by a few tenths of an eV or, in the widest, by over 2 eV, so levels may lie further from one edge or both than is given, and one just inside the true gap may be missed."]}, "run_times": {"this_property": ["Our DFT code, HSE06 single point with band energies (60 atoms, 8 k-points, bands at 2 k-points): 2.5 min on 32 vCPUs (AMD EPYC).", "Our DFT code, r²SCAN single point with band energies (60 atoms, 30 k-points, bands at 4 k-points): 24 s on 16 vCPUs (Intel Xeon).", "Our DFT code, r²SCAN DFPT Γ-point phonons, permittivity and Born charges with their ground state (60 atoms, 12 k-points, further k-points of its own for the field's response): 6.5 min on 16 vCPUs (Intel Xeon).", "pydefect, finite-size charge corrections, 24 runs: 2 to 4 s each on 4 vCPUs, summing to 63 s.", "Its runs, timed or not, include those on the perfect crystal, and the semilocal search for the defect's structures."]}}